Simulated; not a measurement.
{"formula": "GeF4", "space_group": "I-43m", "property": "orbital make-up of the electronic states", "method": {"name": "r²SCAN+rVV10, with Löwdin's projections of the states", "program": "our DFT code", "known_error": "In our tests on 61 crystals, our DFT code and VASP agreed within 0.05 eV on a centre and 1 point on a share nine times in ten, but another choice of orbitals often changes a share by 10 to 60% of itself, and typically moves a centre by 0.1 eV, or by 0.3 for an early metal's d and 0.7 for a metal's p."}, "notes": ["Our DFT code projects the states on free atoms' orbitals, made orthogonal by Löwdin's method, and our own script averages over energy, so counts and shares are approximate.", "A shell's centre is the mean energy of the middle 80% of its filled states, over all its element's atoms, and its marks are the means around their 10% and 90% points. Its count includes its share of the bonds, so a formally empty shell has one too.", "What a shell has below the lowest energy that is counted, as in the 2s bands of N, O and F, is left out, so its count can be short.", "Energies are from the valence-band top, and states are counted down to −12 eV, or −17 for Ge 4s. A shell may have gaps between its marks, so its centre is a mean and needn't be a level. Weight in a distant band can pull a mark far out, and the centre too.", "The shares of the highest filled and the lowest empty state are means over any states that are degenerate with them. Those within 0.3 eV can differ, since a flatter band nearby can outweigh that state.", "The rest of the states lies in shells that aren't named, such as most elements' outer s, or in no orbital, as between the atoms.", "The remaining notes are on the crystal's structure and ground state.", "A real form can lie above another if it is made at high pressure or temperature. DFT can also misrank two forms, as r²SCAN puts rutile above anatase, and hcp Co above bcc.", "In a crystal of molecules, the gap in r²SCAN+rVV10 was typically 35 to 45% narrower than by G₀W₀ in our tests."], "structure": {"cell": {"a": 5.271}, "sites": [["Ge", "2a", 0, 0, 0], ["F", "8c", 0.1852, 0.1852, 0.1852]], "relaxed_in": "r²SCAN+rVV10", "starting_structure": "a measured one from the Crystallography Open Database"}, "values": {"filled_shells": {"Ge 4s": {"electrons_per_atom": 0.5, "centre_eV": -5.74, "lower_mark_eV": -6.0, "upper_mark_eV": -5.4}, "Ge 4p": {"electrons_per_atom": 0.7, "centre_eV": -2.89, "lower_mark_eV": -3.5, "upper_mark_eV": -1.2}, "F 2p": {"electrons_per_atom": 5.5, "centre_eV": -1.32, "lower_mark_eV": -3.8, "upper_mark_eV": -0.3}}, "shares_within_0.3_eV_of_the_valence_band_top_percent": {"F 2p": 99}, "shares_within_0.3_eV_of_the_conduction_band_bottom_percent": {"Ge 4s": 61, "F 2p": 25, "Ge 4p": 3, "the rest": 11}, "shares_of_the_highest_filled_state_percent": {"F 2p": 100}, "shares_of_the_lowest_empty_state_percent": {"Ge 4s": 64, "F 2p": 24, "the rest": 12}}, "ground_state": {"method": "r²SCAN+rVV10", "program": "our DFT code", "energy_above_hull_meV_per_atom": 25, "magnetic_order": "none"}, "notes_on_the_results": {"notes": ["The remaining notes are on the crystal's structure and ground state.", "Its volume ends 11% smaller than in the measured structure from which it began. The calculation leaves out thermal and zero-point expansion.", "The crystal lies 25 meV per atom above another structure of this formula, one from our own calculations in space group Cmce, whose strongest bonds, judged by their lengths, form layers."]}, "run_times": {"this_property": ["Our DFT code, r²SCAN+rVV10 single point with density of states (5 atoms, 7×7×7 k-mesh, 15×15×15 k-mesh for the density of states): 9 s on 4 vCPUs (AMD EPYC)."]}}